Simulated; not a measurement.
{"formula": "Sr2Ca2As2O", "space_group": "I4/mmm", "property": "Raman spectrum", "method": {"name": "harmonic modes at Γ, from force constants by displacements in r²SCAN+rVV10, and Born charges and Raman tensors by perturbation theory in r²SCAN, with Placzek's formula for a powder's areas at 532 nm and 300 K, off resonance", "program": "The DFT code, with our own scripts for the modes, their symmetries and their areas", "known_error": "In our tests on 40 insulators, half of 110 measured Raman lines were met within 1.4%, and nine in ten within 7%; the line of largest area was the one that is measured strongest in 8 of 10 crystals (whose spectra we took from memory), and no efficiency was set against a measured one."}, "notes": ["Strongest means of largest area. Widths aren't calculated, and a narrow line may stand taller.", "The remaining notes are on the crystal's structure and ground state.", "The gap in r²SCAN+rVV10 is typically 20 to 30% too narrow, by our tests."], "caution": "Some of these results are doubtful; see the notes after them.", "structure": {"cell": {"a": 4.6, "c": 16.058}, "sites": [["Sr", "4e", 0, 0, 0.1702], ["Ca", "4c", 0, 0.5, 0], ["As", "4e", 0, 0, 0.3682], ["O", "2a", 0, 0, 0]], "relaxed_in": "r²SCAN+rVV10", "starting_structure": "a calculated one, made by putting other elements into a structure from the Materials Project or the Crystallography Open Database and relaxing it with the learned potential PET-OMat"}, "values": {"lines_allowed_by_symmetry": 4, "strongest_line_cm-1": 124, "strongest_line_percent_of_area": 82, "strongest_line_efficiency_1e-9_per_cm_per_sr": 320, "total_efficiency_1e-9_per_cm_per_sr": 390, "lines": [{"frequency_cm-1": 91, "symmetry": "Eg", "area_percent_of_strongest": 6, "kinetic_energy_and_motion": "Sr 63%, As 37%"}, {"frequency_cm-1": 124, "symmetry": "Eg", "area_percent_of_strongest": 100, "kinetic_energy_and_motion": "As 63%, Sr 37%"}, {"frequency_cm-1": 137, "symmetry": "A1g", "area_percent_of_strongest": 11, "kinetic_energy_and_motion": "Sr 99%"}, {"frequency_cm-1": 162, "symmetry": "A1g", "area_percent_of_strongest": 6, "kinetic_energy_and_motion": "As 99%"}], "optical_modes_by_where_symmetry_allows_them": {"Raman": "2A1g + 2Eg", "infrared": "3A2u + 4Eu", "neither Raman nor infrared": "B2u"}, "mean_electronic_permittivity": 6.77}, "ground_state": {"method": "r²SCAN+rVV10", "program": "dft", "energy_above_hull_meV_per_atom": 0, "magnetic_order": "none"}, "notes_on_the_results": {"notes": ["With a least direct gap of only 1.44 eV in r²SCAN+rVV10, the Raman strengths are rough, and in our test a gap of 1.2 eV gave ZnO the wrong strongest line. They grow fast as a gap narrows, so any error in the gap shows in them, and a laser of 2.33 eV that is near the real gap, or above it, gives other strengths, by resonance.", "A separate calculation of its harmonic spectrum, by frozen waves, found no imaginary mode at its own wavevectors."]}, "run_times": {"this_property": ["r²SCAN+rVV10 finite-difference Γ-point phonons with their ground state (7 atoms, 147 k-points): 24 s on 16 vCPUs (AMD EPYC).", "r²SCAN DFPT permittivity and Born charges with their ground state (7 atoms, 147 k-points, 1,176-point k-mesh for the density and further k-points of its own for the field's response): 40 s on 16 vCPUs (AMD EPYC).", "r²SCAN DFPT Raman tensors and χ⁽²⁾ with their ground state (7 atoms, 5×5×5 k-mesh, 13×13×13 k-mesh for the density and further k-points of its own for the field's response): 2.1 min on 16 vCPUs (AMD EPYC).", "Together these used 51 vCPU-minutes."]}}